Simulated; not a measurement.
{"formula": "Cs2Au2ThSe4", "space_group": "C2/m", "property": "effective masses", "method": {"name": "r²SCAN+rVV10 without spin–orbit coupling or phonons, as the bare bands' conductivity masses, averaged over each edge's carriers at 300 K", "program": "The DFT code and BoltzTraP2 26.3.1", "known_error": "We have no test on the bands of thorium, whose masses depend strongly on the functional."}, "notes": ["A carrier's mass is the harmonic mean over directions.", "The distance to the next band is the least at one k-point, among the states within 0.1 eV of the edge.", "In reality an actinide's 5f bands are much changed by spin–orbit coupling and by correlation, which are left out, so the figures for any edge that is made of them are only a rough guide.", "The remaining notes are on the crystal's structure and ground state.", "The gap in r²SCAN+rVV10 is typically 20 to 30% too narrow, by our tests."], "caution": "The crystal's structure or ground state is in some doubt; see the notes after the results.", "structure": {"cell": {"a": 16.021, "b": 4.357, "c": 8.287, "beta": 108.5}, "sites": [["Cs", "4i", 0.1399, 0, 0.5835], ["Au", "4i", 0.344, 0, 1.0025], ["Th", "2a", 0, 0, 0], ["Se", "4i", 0.193, 0, 0.1729], ["Se", "4i", 0.5066, 0, 0.758]], "relaxed_in": "r²SCAN+rVV10", "starting_structure": "a calculated one from the Alexandria database"}, "values": {"electron_mass_mₑ": 0.62, "electron_masses_by_direction_mₑ": {"along b": 0.48, "at 19° from c": 0.5, "at 19° from the normal to the bc plane": 1.3}, "electron_density_of_states_mass_mₑ": 0.65, "effective_density_of_conduction_states_at_300_K_per_cm3": 1.3e+19, "conduction_bottom_at": "Γ", "distance_to_the_next_conduction_band_eV": 0.13, "hole_mass_mₑ": 0.58, "hole_masses_by_direction_mₑ": {"along b": 0.23, "at 2° from a": 1.4, "at 2° from the normal to the ab plane": 43}, "hole_density_of_states_mass_mₑ": 1.5, "effective_density_of_valence_states_at_300_K_per_cm3": 4.8e+19, "valence_top_at": "Γ", "distance_to_the_next_valence_band_eV": 0.4}, "ground_state": {"method": "r²SCAN+rVV10", "program": "dft", "energy_above_hull_meV_per_atom": 59, "magnetic_order": "none"}, "notes_on_the_results": {"notes": ["The remaining notes are on the crystal's structure and ground state.", "The crystal's relaxation moved far from the starting structure."]}, "run_times": {"this_property": ["r²SCAN+rVV10 single point with band energies, 6 runs (9 atoms, 36 k-points): from 12 s (bands at 58 k-points) to 24 s (bands at 320 k-points) on 16 vCPUs (Intel Xeon), summing to 1.8 min.", "BoltzTraP2, band interpolation and Boltzmann transport (9 atoms, 5 bands, 691 irreducible k-points): 26 s on 4 vCPUs (AMD EPYC).", "Together these used 31 vCPU-minutes."]}}